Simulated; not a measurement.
{"series": "Ru(CH3CH)* → Ru* + CH3CH*, on the clean faces of conductors", "what_changes": "the face", "about": "These values are gathered from the members' own records, and the series may have further members that aren't given here. A pair of members is compared in the methods that have both. The methods disagree on it if two put it in opposite orders, each by more than any stated margin, and it's otherwise too close to tell if one is within that margin. Signs are counted likewise. A percentage is null where the mean size is within the margin. Agreement between methods doesn't show that they're right.", "quantities": [{"quantity": "the reaction's energy, in eV", "methods_and_checks": ["Plane-wave PAW DFT. rev-vdW-DF2 made the structures and vibrations, from starts that learned potentials proposed, and r²SCAN+rVV10, optB88-vdW and RPBE are single points on those structures. optB88-vdW is close kin to rev-vdW-DF2, so their agreement shows little, and RPBE has no dispersion, so it binds large fragments too weakly. A star marks what is adsorbed. Each fragment is alone in its cell on a clean face, where a film that grows is crowded and rough. Energies are electronic, with no zero-point energy unless they say so. Against 9 binding energies of H, O and small molecules on Ru, Rh and Ir, derived from measurements, the mean absolute error was 0.33 eV (29% of the mean size) in rev-vdW-DF2, 0.49 (43%) in r²SCAN+rVV10, 0.33 (29%) in optB88-vdW and 0.29 (25%) in RPBE. In rev-vdW-DF2, all of them were too strong. RPBE's error is mostly that of NH₃ and two alkanes, which it binds too weakly or not at all. In rev-vdW-DF2, 7 differences between them of over 0.2 eV (0.61 on average) were 25% off, and 100% had the right sign. So rev-vdW-DF2 missed our pass mark (0.2 eV and 25%, with differences under 50% off and 85% right in sign). Trends between faces are barely tested. No measured case had a halogen, a precursor or a large ligand, or was on Mo or a compound. In all 26 whole reactions that were checked against tabulated enthalpies (of metal halides, carbonyls and RuO₄), all four methods put the way from the gaseous precursor to the film too far uphill, by a mean 1.6 to 1.9 eV a molecule (47% to 57% of the mean size). Their spread doesn't show this error, and how it's shared among the steps is unknown."], "members": [{"member": "Ru(0001)", "rev-vdW-DF2": -0.19, "r²SCAN+rVV10": -0.17, "optB88-vdW": -0.12, "RPBE": -0.12}, {"member": "Ru(10-11)", "rev-vdW-DF2": -0.27, "r²SCAN+rVV10": -0.25, "optB88-vdW": -0.28, "RPBE": -0.27}, {"member": "Ru(10-15)", "rev-vdW-DF2": 0.14, "r²SCAN+rVV10": 0.17, "optB88-vdW": 0.05, "RPBE": 0.15}], "agreement": {"margin": 0.05, "all methods but RPBE": {"on_each_member's_sign": {"agree": 2, "disagree": 0, "too_close_to_tell": 1}, "on_each_pair's_order": {"agree": 3, "disagree": 0}}, "all methods": {"on_each_member's_sign": {"agree": 2, "disagree": 0, "too_close_to_tell": 1}, "on_each_pair's_order": {"agree": 3, "disagree": 0}}, "r²SCAN+rVV10 against rev-vdW-DF2": {"on_each_member's_sign": {"agree": 3, "disagree": 0}, "on_each_pair's_order": {"agree": 3, "disagree": 0}, "mean_difference": 0.0233, "mean_absolute_difference_as_percent_of_the_mean_size": 11.7, "mean_absolute_difference_in_changes_between_members_as_percent_of_their_mean_size": 2.4}, "optB88-vdW against rev-vdW-DF2": {"on_each_member's_sign": {"agree": 2, "disagree": 0, "too_close_to_tell": 1}, "on_each_pair's_order": {"agree": 3, "disagree": 0}, "mean_difference": -0.01, "mean_absolute_difference_as_percent_of_the_mean_size": 28.3, "mean_absolute_difference_in_changes_between_members_as_percent_of_their_mean_size": 39.0}, "RPBE against rev-vdW-DF2": {"on_each_member's_sign": {"agree": 3, "disagree": 0}, "on_each_pair's_order": {"agree": 3, "disagree": 0}, "mean_difference": 0.0267, "mean_absolute_difference_as_percent_of_the_mean_size": 13.3, "mean_absolute_difference_in_changes_between_members_as_percent_of_their_mean_size": 17.1}}}, {"quantity": "the barrier, as the rise from the reactants to the highest of them, the top and the products, in eV", "methods_and_checks": ["Plane-wave PAW DFT. rev-vdW-DF2 made the structures and vibrations, from starts that learned potentials proposed, and r²SCAN+rVV10, optB88-vdW and RPBE are single points on those structures. optB88-vdW is close kin to rev-vdW-DF2, so their agreement shows little, and RPBE has no dispersion, so it binds large fragments too weakly. A star marks what is adsorbed. Each fragment is alone in its cell on a clean face, where a film that grows is crowded and rough. Energies are electronic, with no zero-point energy unless they say so. Against 15 barriers of small molecules on Ru, Rh, Ir and NiAl, derived from measurements (three are those of functionals that match molecular beams, one of them RPBE), the mean absolute error was 0.41 eV (46% of the mean size) in rev-vdW-DF2, 0.50 (55%) in r²SCAN+rVV10, 0.35 (39%) in optB88-vdW and 0.16 (18%) in RPBE. On average rev-vdW-DF2 put the 7 from the gas 0.56 eV (77%) too low, the 5 splittings on the surface 0.29 eV (31%) too low and the 3 recombinations 0.28 eV (22%) too high. In rev-vdW-DF2, 29 differences between them of over 0.2 eV (0.87 on average) were 58% off, and 86% had the right sign. So rev-vdW-DF2 missed our pass mark (0.2 eV and 25%, with differences under 50% off and 85% right in sign). RPBE met it. Trends between faces are barely tested. No measured case had a halogen, a precursor or a large ligand, or was on Mo or a silicide. In all 26 whole reactions that were checked against tabulated enthalpies (of metal halides, carbonyls and RuO₄), all four methods put the way from the gaseous precursor to the film too far uphill, by a mean 1.6 to 1.9 eV a molecule (47% to 57% of the mean size). Their spread doesn't show this error, and how it's shared among the steps is unknown."], "members": [{"member": "Ru(0001)", "rev-vdW-DF2": 0.32, "r²SCAN+rVV10": 0.38, "optB88-vdW": 0.39, "RPBE": 0.42}, {"member": "Ru(10-11)", "rev-vdW-DF2": 0.27, "r²SCAN+rVV10": 0.29, "optB88-vdW": 0.26, "RPBE": 0.43}, {"member": "Ru(10-15)", "r²SCAN+rVV10": 0.79, "optB88-vdW": 0.67, "RPBE": 0.78}]}]}